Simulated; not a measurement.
{"formula": "Cs2AlBSe4", "space_group": "C2", "property": "relaxed structure and formation energy", "method": {"name": "r²SCAN+rVV10", "program": "dft"}, "notes": ["A learned potential took the relaxation's first steps, and DFT finished it. No distortion of lower symmetry was looked for, except any that an order of spins or orbitals brings, so the crystal may be unstable against one.", "The hull is built from a list of measured and predicted phases of these elements, in the same method. Most of those were relaxed by a learned potential and then loosely by DFT, which in a few left the potential's cell as it was.", "A label such as Cs1 counts that element's sites, in the structure's order.", "Our list of phases has no other structure of this formula, so none was compared.", "The gap in r²SCAN+rVV10 is typically 20 to 30% too narrow, by our tests."], "values": {"formation_energy_eV_per_atom": -1.057, "energy_above_hull_meV_per_atom": 43, "cohesive_energy_eV_per_atom": 3.86, "band_gap_eV": 3.09, "gap_is_direct": false, "least_direct_gap_eV": 3.38, "density_g_per_cm3": 4.11, "volume_Å3_per_atom": 31.26, "magnetic_order": "none", "dimensions_of_bonding": 3, "is_polar": true, "nearest_neighbours_Å": {"B–Se": 2.11, "Al–Se": 2.37, "Cs–Se": 3.59}, "neighbours": {"Cs1": "8 Se at 3.59 to 3.91 Å [2 more Se at 4.64 Å]", "Cs2": "8 Se at 3.59 to 3.89 Å [2 more Se at 4.62 Å]", "Al": "4 Se at 2.37 Å [AlSe₄ tetrahedron, angles 91 to 121°]", "B": "4 Se at 2.11 Å", "Se1": "1 B at 2.11 Å, 1 Al at 2.37 Å (B–Se–Al 81°) and 4 Cs at 3.59 to 3.89 Å", "Se2": "1 B at 2.11 Å, 1 Al at 2.37 Å (B–Se–Al 82°) and 4 Cs at 3.59 to 3.91 Å"}, "shortest_distances_of_other_pairs_Å": {"Cs–B": 4.11}, "lowest_mixture_of_other_formulas": [{"formula": "CsAlSe2", "space_group": "C2/c", "share_of_atoms": 0.5, "formation_energy_eV_per_atom": -1.388, "structure_is_from": "OQMD"}, {"formula": "CsBSe3", "space_group": "P2_1/c", "share_of_atoms": 0.226, "formation_energy_eV_per_atom": -0.706, "structure_is_from": "the Materials Project"}, {"formula": "Cs4B9Se9", "space_group": "P-1", "share_of_atoms": 0.153, "formation_energy_eV_per_atom": -0.712, "structure_is_from": "the Materials Project"}, {"formula": "Cs3BSe3", "space_group": "P2_1/c", "share_of_atoms": 0.121, "formation_energy_eV_per_atom": -1.138, "structure_is_by_analogy": true}], "energy_above_that_mixture_meV_per_atom": 43}, "structure": {"cell": {"a": 7.445, "b": 12.463, "c": 5.852, "beta": 112.93}, "sites": [["Cs", "2a", 0, 0, 0], ["Cs", "2b", 0, 0.7139, 0.5], ["Al", "2a", 0, 0.3562, 0], ["B", "2b", 0, 0.3531, 0.5], ["Se", "4c", 0.1692, 0.2562, 0.8027], ["Se", "4c", 0.1703, 0.4517, 0.371]], "relaxed_in": "r²SCAN+rVV10", "before_relaxation": {"source": "a calculated one from the Open Quantum Materials Database", "space_group": "C2", "cell": {"a": 7.765, "b": 12.769, "c": 5.918, "beta": 112.26}, "sites": [["Cs", "2a", 0, 0, 0], ["Cs", "2b", 0, 0.7148, 0.5], ["Al", "2a", 0, 0.3583, 0], ["B", "2b", 0, 0.3548, 0.5], ["Se", "4c", 0.1639, 0.2611, 0.7992], ["Se", "4c", 0.1655, 0.4505, 0.3716]]}}, "notes_on_the_results": {"notes": ["Through its 4 Se, Al shares edges with 2 B. Through its 4 Se, B shares edges with 2 Al. That count leaves out Cs.", "The formation energy is relative to bcc Cs, fcc Al, α-rhombohedral B and trigonal Se.", "No moments survive from a start with parallel spins.", "The band gap is indirect, from a point near k = (0, 0.5, 0) to a point near k = (0.34, 0, 0.37). The least direct gap lies at a point near k = (0, 0.62, 0). Here k is in the reciprocal axes of the conventional cell."], "on_the_method": {"known_error": "On compounds with a large volume per atom in our tests, it missed measured formation enthalpies by 0.06 eV per atom and volumes by 1.7% on average. Its competing phases and elements may have used any of our builds. Put on one zero, their energies agreed within 0.13 meV per atom in nine of ten, but about one magnetic run in fifty ended in another state."}}, "run_times": {"relaxation_and_ground_state": ["The learned potential PET-MAD, first guess at the structure, which DFT may not use (8 atoms): 13 s on 4 vCPUs (AMD EPYC).", "r²SCAN+rVV10 single point, 2 runs (8 atoms): 9 s (36 k-points, spin-polarised) and 21 s (150 k-points) on 4 vCPUs (AMD EPYC).", "r²SCAN+rVV10 relaxation (8 atoms, 36 k-points, 6 steps): 26 s on 4 vCPUs (Intel Xeon).", "r²SCAN+rVV10 single point with band energies (8 atoms, 36 k-points, bands at 99 k-points): 7 s on 16 vCPUs (AMD EPYC).", "r²SCAN+rVV10 single point with band energies, 2 runs (8 atoms, 36 k-points): 17 s (bands at 15 k-points) and 26 s (bands at 57 k-points) on 4 vCPUs (Intel Xeon).", "Together these used 9.3 vCPU-minutes."]}}